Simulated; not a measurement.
{"subject": "A step of wet etching: the Si–O bond of Si(OH)₂–O in the ring Si(OH)₂O(SiH₂O)₄, attacked in water by H₂PO₄⁻, with 3 further water molecules", "context": "The cluster is a free molecule that stands for one site of SiO₂, with no lattice to hold it. The etchant is met in hot phosphoric acid. Clusters and etchants are crossed systematically, so this needn't be a workable etch, and one step's rate isn't a film's etch rate.", "cluster_smiles": "O[Si:1]1(O)O[SiH2]O[SiH2]O[SiH2]O[SiH2][O:2]1", "etchant_smiles": "[O-:3]P(O)(O)=O", "numbered_atoms": "1 is the centre, 2 leaves it, and 3 or an atom like it attacks. Protons on N, O, S and halogens are free to move, so the names are of the starting forms.", "total_charge": -1, "method": {"search": "A learned potential (OrbMol-v2), with a correction for the solvent that we fitted to DFT, searched at random for the complexes, intermediates and saddles, with protons passing directly or by way of the other molecules. It kept only paths on which the named etchant breaks the named bond, though a water may bind the centre too, and which leave the cluster's other bonds whole. So an attack by another of the molecules, on another bond or on a capping group may be faster. Most of that search ran on a quicker network that we taught to copy the potential, which then refined the lowest. All structures are closed shells, so no path by way of radicals, or of the solid's own electrons and holes, was searched.", "structures_and_vibrations": "B3LYP-D4 in PySCF, in a C-PCM continuum of water with SMD's radii (but at least 2 Å for metals), then converged the lowest candidates, followed each saddle downhill to both its ends by relaxations in short steps, and gave the vibrations, by differences of its forces. Its basis is def2-SVP on H to F, and def2-TZVP on heavier atoms without the main groups' f functions, with diffuse functions on N, chalcogens and halogens. Every structure, vibration and energy here is from DFT or beyond. ", "energies": "Final energies are single points by PySCF, in the def2-TZVPD basis with density fitting, in SMD's continuum of water at 25 °C, with SMD18's radii for Br and I and at least 2 Å for each metal. Elements past Kr have def2's scalar-relativistic core potentials, and there is no other relativity, no spin–orbit coupling and no counterpoise correction. The second continuum is C-PCM, with 1.2 times the van der Waals radii (1.32 Å for H, and at least 2.4 Å for metals) and no surface tensions. The values in a vacuum are on the same structures. There most ions with two or more negative charges don't bind their last electrons, which only the basis holds in.", "charges_and_bond_orders": "Charges, Wiberg's bond orders (both in intrinsic atomic orbitals) and frontier levels are ωB97M-V's in SMD. Atoms are numbered by their lines in that point's own structure, and angles are in degrees.", "free_energies": "A free energy adds to each method's energy the zero-point and thermal terms of a rigid rotor and harmonic oscillator, with Grimme's free-rotor entropy for soft modes, at 1 mol/L. Each state is the lowest arrangement that was found for it, with no symmetry number or entropy of conformers, so values are for one bond. Changes of conformer and of hydrogen bonds, the moves of protons away from an intermediate's centre or within the reactants' and products' complexes, and a metal's uptake of water are all taken to be fast.", "barriers_and_rates": "The barrier is the largest rise in free energy along the path, from the separate reactants, their complex, or any intermediate that is reached before that rise's top. B3LYP-D4, with estimated thermal terms, judges which minima off the path are so reached. But where such a minimum seemed deep enough to raise the barrier, and its way in lay within about 30 kJ/mol of that top, ωB97M-V at 25 °C settles it for all methods. Every method's barrier is along the path that is lowest by ωB97M-V, which needn't be its own lowest. Rates are Eyring's, with no tunnelling or recrossing. The continuum is that of pure water at 25 °C at every temperature, which is a rough stand-in for a hot or concentrated bath, and its own entropy is counted in the energy. Bringing molecules together costs a gas's entropy here, so a barrier from the separate reactants probably grows too fast with temperature, by roughly 15 kJ/mol in 100 K, and these rates give no reliable activation energy."}, "known_errors": "These calculations missed their check against measurements, in every method. On 31 measured rates of molecules in water, ωB97M-V's barriers are 13 kJ/mol (17%) off on average, which is over a hundredfold in rate. It orders 49 of 53 clearly different pairs of molecules' rates rightly, but its differences are about as far off as the measured ones are large. Against 19 etch rates of Si, Ge and their compounds, each taken as one site's barrier, it's 27 kJ/mol (30%) off, and orders only 16 of 21 clear pairs rightly, so it doesn't predict selectivities. Its 22 activation energies are 30 kJ/mol (51%) too low on average. No molecule tested an oxidation, fluoride's attack on Si, or any bond of Si or Ge but Si–O, and nothing tested HfO₂, ZrO₂, a low-k film or any III–V compound but AlN. For Si–O bonds, ωB97M-V's barriers are 13 kJ/mol (19%) too high on average for four methylsiloxanes with H₃O⁺ and OH⁻, but 30 (30%) too low against six etch rates of silica. In our own tests, three new searches in place of the one, with an earlier and less thorough way of following them up, moved 102 barriers by 4 kJ/mol (6%) on average, 13 of them by over 10, and by at most 26. Converging and vibrating the structures again in a triple-zeta basis on every atom moved 21 smaller cases' barriers by 1.2 kJ/mol (1.4%) on average, and by at most 4. The forces leave out the grid's response. Adding it, on a finer grid, moved 34 structures' free energies by 0.3 kJ/mol on average (0.4% of a typical barrier), and by at most 3.", "separate_reactants": {"about": "The zero of every level is the cluster alone at 1 mol/L, and the etchant together with its waters at 1 mol/L, each in the continuum.", "cluster": {"centre": "Si2", "centre's_charge": 1.96, "centre's_neighbours": [{"atoms": "Si2–O12", "group": "O(Si), which leaves", "length_ang": 1.628, "bond_order": 0.71, "charge": -1.02, "hydrogen_bonds_accepted": 0}, {"atoms": "Si2–O1", "group": "OH", "length_ang": 1.634, "bond_order": 0.75, "charge": -0.91, "hydrogen_bonds_accepted": 0, "angle_from_the_leaving_atom": 110}, {"atoms": "Si2–O3", "group": "OH", "length_ang": 1.625, "bond_order": 0.77, "charge": -0.91, "hydrogen_bonds_accepted": 0, "angle_from_the_leaving_atom": 111}, {"atoms": "Si2–O4", "group": "O(Si)", "length_ang": 1.622, "bond_order": 0.71, "charge": -1.02, "hydrogen_bonds_accepted": 0, "angle_from_the_leaving_atom": 109}], "highest_filled_eV": -10.848, "lowest_empty_eV": 0.76}, "etchant_with_its_waters": {"molecules": "H₂PO₄⁻ + 3 H₂O", "highest_filled_eV": -10.132}}, "mechanism": "associative: the centre takes a new group, and the bond breaks afterwards", "lowest_path_found": [{"point": "the reactants' complex", "molecules": "Si₅H₁₀O₇ + H₂PO₄⁻ + 3 H₂O", "free_energy_at_25_C_kJ_per_mol": {"ωB97M-V": 10.4, "PBE0-D3(BJ)": 0.5, "r²SCAN-D4": 1.5, "LC-ωPBE-D3(BJ)": 6.5, "ωB97M-V in C-PCM": 8.6}, "energy_without_thermal_terms_by_ωB97M-V_kJ_per_mol": -56.1, "centre": "Si2", "centre's_charge": 1.94, "centre's_neighbours": [{"atoms": "Si2–O12", "group": "O(Si), which leaves", "length_ang": 1.625, "bond_order": 0.71, "charge": -1.01, "hydrogen_bonds_accepted": 0}, {"atoms": "Si2–O1", "group": "OH", "length_ang": 1.622, "bond_order": 0.79, "charge": -0.94, "hydrogen_bonds_accepted": 0, "angle_from_the_leaving_atom": 107}, {"atoms": "Si2–O3", "group": "OH", "length_ang": 1.628, "bond_order": 0.75, "charge": -0.92, "hydrogen_bonds_accepted": 1, "angle_from_the_leaving_atom": 108}, {"atoms": "Si2–O4", "group": "O(Si)", "length_ang": 1.631, "bond_order": 0.7, "charge": -1.01, "hydrogen_bonds_accepted": 0, "angle_from_the_leaving_atom": 110}]}, {"point": "saddle 1", "what": "Between the two ends of its descents, Si2–O17 forms.", "unstable_mode_per_cm": "114i", "that_mode_mostly_changes": ["Si2–O17"], "free_energy_at_25_C_kJ_per_mol": {"ωB97M-V": 31.6, "PBE0-D3(BJ)": 34.2, "r²SCAN-D4": 28.5, "LC-ωPBE-D3(BJ)": 32.4, "ωB97M-V in C-PCM": 26.7}, "energy_without_thermal_terms_by_ωB97M-V_kJ_per_mol": -39.8, "centre": "Si2", "centre's_charge": 1.89, "centre's_neighbours": [{"atoms": "Si2–O12", "group": "O(Si), which leaves", "length_ang": 1.647, "bond_order": 0.68, "charge": -1.01, "hydrogen_bonds_accepted": 0}, {"atoms": "Si2–O1", "group": "OH", "length_ang": 1.664, "bond_order": 0.7, "charge": -0.87, "hydrogen_bonds_accepted": 1, "angle_from_the_leaving_atom": 116}, {"atoms": "Si2–O3", "group": "OH", "length_ang": 1.633, "bond_order": 0.78, "charge": -0.92, "hydrogen_bonds_accepted": 0, "angle_from_the_leaving_atom": 117}, {"atoms": "Si2–O4", "group": "O(Si)", "length_ang": 1.68, "bond_order": 0.63, "charge": -1.03, "hydrogen_bonds_accepted": 0, "angle_from_the_leaving_atom": 99}, {"atoms": "Si2–O17", "group": "O(P)", "length_ang": 2.295, "bond_order": 0.21, "charge": -1.03, "hydrogen_bonds_accepted": 0, "angle_from_the_leaving_atom": 81}]}, {"point": "intermediate 1", "what": "an adduct", "molecules": "Si₅H₁₂PO₁₁⁻ + 3 H₂O", "free_energy_at_25_C_kJ_per_mol": {"ωB97M-V": 26.4, "PBE0-D3(BJ)": 28.3, "r²SCAN-D4": 24.5, "LC-ωPBE-D3(BJ)": 21.8, "ωB97M-V in C-PCM": 21.1}, "energy_without_thermal_terms_by_ωB97M-V_kJ_per_mol": -41.7, "centre": "Si2", "centre's_charge": 1.86, "centre's_neighbours": [{"atoms": "Si2–O12", "group": "O(Si), which leaves", "length_ang": 1.767, "bond_order": 0.54, "charge": -1.01, "hydrogen_bonds_accepted": 1}, {"atoms": "Si2–O1", "group": "OH", "length_ang": 1.67, "bond_order": 0.69, "charge": -0.87, "hydrogen_bonds_accepted": 1, "angle_from_the_leaving_atom": 93}, {"atoms": "Si2–O3", "group": "OH", "length_ang": 1.681, "bond_order": 0.69, "charge": -0.87, "hydrogen_bonds_accepted": 1, "angle_from_the_leaving_atom": 92}, {"atoms": "Si2–O4", "group": "O(Si)", "length_ang": 1.669, "bond_order": 0.65, "charge": -1.01, "hydrogen_bonds_accepted": 0, "angle_from_the_leaving_atom": 91}, {"atoms": "Si2–O13", "group": "O(P)", "length_ang": 1.832, "bond_order": 0.47, "charge": -0.98, "hydrogen_bonds_accepted": 0, "angle_from_the_leaving_atom": 178}], "imaginary_modes_counted_as_real_per_cm": ["16i"]}, {"point": "saddle 2", "what": "Between the two ends of its descents, Si2–O12 breaks and H32 moves from O16 to O12.", "unstable_mode_per_cm": "707i", "that_mode_mostly_changes": ["O16–H32", "O12–H32"], "free_energy_at_25_C_kJ_per_mol": {"ωB97M-V": 49.8, "PBE0-D3(BJ)": 49.8, "r²SCAN-D4": 42.9, "LC-ωPBE-D3(BJ)": 44.0, "ωB97M-V in C-PCM": 47.1}, "energy_without_thermal_terms_by_ωB97M-V_kJ_per_mol": -17.3, "centre": "Si2", "centre's_charge": 1.86, "centre's_neighbours": [{"atoms": "Si2–O12", "group": "OH(Si), which leaves", "length_ang": 1.953, "bond_order": 0.38, "charge": -0.91, "hydrogen_bonds_accepted": 0}, {"atoms": "Si2–O1", "group": "OH", "length_ang": 1.663, "bond_order": 0.72, "charge": -0.88, "hydrogen_bonds_accepted": 1, "angle_from_the_leaving_atom": 88}, {"atoms": "Si2–O3", "group": "OH", "length_ang": 1.661, "bond_order": 0.71, "charge": -0.87, "hydrogen_bonds_accepted": 0, "angle_from_the_leaving_atom": 83}, {"atoms": "Si2–O4", "group": "O(Si)", "length_ang": 1.704, "bond_order": 0.61, "charge": -1.03, "hydrogen_bonds_accepted": 0, "angle_from_the_leaving_atom": 178}, {"atoms": "Si2–O13", "group": "O(P)", "length_ang": 1.696, "bond_order": 0.6, "charge": -0.97, "hydrogen_bonds_accepted": 0, "angle_from_the_leaving_atom": 86}], "other_changing_bonds": [{"atoms": "O12–H32", "length_ang": 1.189, "bond_order": 0.43}, {"atoms": "O16–H32", "length_ang": 1.226, "bond_order": 0.4}]}, {"point": "the products' complex", "molecules": "Si₅H₁₂PO₁₁⁻ + 3 H₂O", "free_energy_at_25_C_kJ_per_mol": {"ωB97M-V": 4.1, "PBE0-D3(BJ)": -3.4, "r²SCAN-D4": -5.2, "LC-ωPBE-D3(BJ)": -0.1, "ωB97M-V in C-PCM": -0.9}, "energy_without_thermal_terms_by_ωB97M-V_kJ_per_mol": -61.6, "centre": "Si2", "centre's_charge": 1.94, "centre's_neighbours": [{"atoms": "Si2–O12", "group": "OH(Si), which leaves", "length_ang": 3.415, "bond_order": 0, "charge": -0.91, "hydrogen_bonds_accepted": 1}, {"atoms": "Si2–O1", "group": "OH", "length_ang": 1.618, "bond_order": 0.8, "charge": -0.94, "hydrogen_bonds_accepted": 0}, {"atoms": "Si2–O3", "group": "OH", "length_ang": 1.629, "bond_order": 0.77, "charge": -0.93, "hydrogen_bonds_accepted": 0}, {"atoms": "Si2–O4", "group": "O(Si)", "length_ang": 1.619, "bond_order": 0.72, "charge": -1.01, "hydrogen_bonds_accepted": 0}, {"atoms": "Si2–O13", "group": "O(P)", "length_ang": 1.653, "bond_order": 0.67, "charge": -0.99, "hydrogen_bonds_accepted": 0}]}], "barrier": {"at_25_C_kJ_per_mol": {"ωB97M-V": 49.8, "PBE0-D3(BJ)": 49.8, "r²SCAN-D4": 42.9, "LC-ωPBE-D3(BJ)": 44.0, "ωB97M-V in C-PCM": 47.1}, "range_over_the_methods_kJ_per_mol": 6.9, "that_range_as_percent_of_ωB97M-V's_barrier": 14, "by_ωB97M-V_it_runs": "from the separate reactants to saddle 2", "its_parts_by_ωB97M-V_kJ_per_mol": {"energy_in_a_vacuum": -138.1, "the_continuum": 120.8, "zero_point_energy": 3.3, "thermal_enthalpy": -3.2, "minus_T_times_entropy": 66.9}, "the_same_rise_by_the_structures'_B3LYP-D4_kJ_per_mol": 54.7}, "rates": [{"celsius": 25, "barrier_by_ωB97M-V_kJ_per_mol": 49.8, "log10_of_the_rate_per_second_with_1_mol_per_L_of_etchant": {"ωB97M-V": 4.1, "PBE0-D3(BJ)": 4.1, "r²SCAN-D4": 5.3, "LC-ωPBE-D3(BJ)": 5.1, "ωB97M-V in C-PCM": 4.5}, "log10_of_the_dilute_rate_constant_from_the_separate_reactants_by_ωB97M-V_L_per_mol_s": 4.1}, {"celsius": 80, "barrier_by_ωB97M-V_kJ_per_mol": 61.9, "log10_of_the_rate_per_second_with_1_mol_per_L_of_etchant": {"ωB97M-V": 3.7, "PBE0-D3(BJ)": 3.7, "r²SCAN-D4": 4.7, "LC-ωPBE-D3(BJ)": 4.6, "ωB97M-V in C-PCM": 4.1}}, {"celsius": 160, "barrier_by_ωB97M-V_kJ_per_mol": 79.4, "log10_of_the_rate_per_second_with_1_mol_per_L_of_etchant": {"ωB97M-V": 3.4, "PBE0-D3(BJ)": 3.4, "r²SCAN-D4": 4.2, "LC-ωPBE-D3(BJ)": 4.1, "ωB97M-V in C-PCM": 3.7}}], "another_path": {"mechanism": "associative: the centre takes a new group, and the bond breaks afterwards", "points": ["the reactants' complex", "saddle 1", "intermediate 1", {"point": "saddle 3", "what": "Between the two ends of its descents, H22 moves from O20 to O3 and H32 moves from O17 to O20.", "unstable_mode_per_cm": "446i", "that_mode_mostly_changes": ["O3–H22", "O20–H22"], "free_energy_at_25_C_kJ_per_mol": {"ωB97M-V": 48.9, "PBE0-D3(BJ)": 46.5, "r²SCAN-D4": 38.1, "LC-ωPBE-D3(BJ)": 41.4, "ωB97M-V in C-PCM": 52.9}, "energy_without_thermal_terms_by_ωB97M-V_kJ_per_mol": -15.1, "centre": "Si2", "centre's_charge": 1.85, "centre's_neighbours": [{"atoms": "Si2–O12", "group": "O(Si), which leaves", "length_ang": 1.757, "bond_order": 0.54, "charge": -1.01, "hydrogen_bonds_accepted": 1}, {"atoms": "Si2–O1", "group": "OH", "length_ang": 1.659, "bond_order": 0.75, "charge": -0.93, "hydrogen_bonds_accepted": 0, "angle_from_the_leaving_atom": 91}, {"atoms": "Si2–O3", "group": "OH", "length_ang": 1.715, "bond_order": 0.6, "charge": -0.79, "hydrogen_bonds_accepted": 1, "angle_from_the_leaving_atom": 90}, {"atoms": "Si2–O4", "group": "O(Si)", "length_ang": 1.674, "bond_order": 0.64, "charge": -1.01, "hydrogen_bonds_accepted": 0, "angle_from_the_leaving_atom": 90}, {"atoms": "Si2–O13", "group": "O(P)", "length_ang": 1.808, "bond_order": 0.49, "charge": -0.99, "hydrogen_bonds_accepted": 0, "angle_from_the_leaving_atom": 175}], "other_changing_bonds": [{"atoms": "O3–H22", "length_ang": 1.259, "bond_order": 0.36}, {"atoms": "O17–H32", "length_ang": 1.482, "bond_order": 0.21}, {"atoms": "O20–H22", "length_ang": 1.161, "bond_order": 0.47}, {"atoms": "O20–H32", "length_ang": 1.044, "bond_order": 0.62}]}, {"point": "intermediate 2", "what": "an adduct", "molecules": "Si₅H₁₂PO₁₁⁻ + 3 H₂O", "free_energy_at_25_C_kJ_per_mol": {"ωB97M-V": 47.1, "PBE0-D3(BJ)": 46.5, "r²SCAN-D4": 42.0, "LC-ωPBE-D3(BJ)": 44.5, "ωB97M-V in C-PCM": 44.5}, "energy_without_thermal_terms_by_ωB97M-V_kJ_per_mol": -28.6, "centre": "Si2", "centre's_charge": 1.88, "centre's_neighbours": [{"atoms": "Si2–O12", "group": "O(Si), which leaves", "length_ang": 1.654, "bond_order": 0.68, "charge": -1.01, "hydrogen_bonds_accepted": 0}, {"atoms": "Si2–O1", "group": "OH₂", "length_ang": 1.927, "bond_order": 0.39, "charge": -0.71, "hydrogen_bonds_accepted": 0, "angle_from_the_leaving_atom": 85}, {"atoms": "Si2–O3", "group": "OH", "length_ang": 1.676, "bond_order": 0.7, "charge": -0.87, "hydrogen_bonds_accepted": 1, "angle_from_the_leaving_atom": 124}, {"atoms": "Si2–O4", "group": "O(Si)", "length_ang": 1.719, "bond_order": 0.59, "charge": -1.02, "hydrogen_bonds_accepted": 0, "angle_from_the_leaving_atom": 95}, {"atoms": "Si2–O13", "group": "O(P)", "length_ang": 1.668, "bond_order": 0.65, "charge": -0.98, "hydrogen_bonds_accepted": 0, "angle_from_the_leaving_atom": 117}]}, {"point": "saddle 4", "what": "Between the two ends of its descents, H33 moves from O18 to O12, H34 moves from O19 to O18 and H37 moves from O1 to O19.", "unstable_mode_per_cm": "594i", "that_mode_mostly_changes": ["O19–H34", "O18–H34"], "free_energy_at_25_C_kJ_per_mol": {"ωB97M-V": 66.5, "PBE0-D3(BJ)": 63.2, "r²SCAN-D4": 53.9, "LC-ωPBE-D3(BJ)": 59.3, "ωB97M-V in C-PCM": 73.6}, "energy_without_thermal_terms_by_ωB97M-V_kJ_per_mol": -1.4, "centre": "Si2", "centre's_charge": 1.85, "centre's_neighbours": [{"atoms": "Si2–O12", "group": "O(Si), which leaves", "length_ang": 1.794, "bond_order": 0.5, "charge": -0.99, "hydrogen_bonds_accepted": 1}, {"atoms": "Si2–O1", "group": "OH", "length_ang": 1.683, "bond_order": 0.67, "charge": -0.86, "hydrogen_bonds_accepted": 1, "angle_from_the_leaving_atom": 90}, {"atoms": "Si2–O3", "group": "OH", "length_ang": 1.66, "bond_order": 0.74, "charge": -0.93, "hydrogen_bonds_accepted": 0, "angle_from_the_leaving_atom": 90}, {"atoms": "Si2–O4", "group": "O(Si)", "length_ang": 1.682, "bond_order": 0.63, "charge": -1.01, "hydrogen_bonds_accepted": 0, "angle_from_the_leaving_atom": 88}, {"atoms": "Si2–O13", "group": "O(P)", "length_ang": 1.813, "bond_order": 0.49, "charge": -1.0, "hydrogen_bonds_accepted": 0, "angle_from_the_leaving_atom": 177}], "other_changing_bonds": [{"atoms": "O1–H37", "length_ang": 1.553, "bond_order": 0.17}, {"atoms": "O12–H33", "length_ang": 1.553, "bond_order": 0.17}, {"atoms": "O18–H33", "length_ang": 1.026, "bond_order": 0.66}, {"atoms": "O18–H34", "length_ang": 1.189, "bond_order": 0.44}, {"atoms": "O19–H34", "length_ang": 1.232, "bond_order": 0.4}, {"atoms": "O19–H37", "length_ang": 1.024, "bond_order": 0.66}]}, {"point": "intermediate 3", "what": "an adduct", "molecules": "Si₅H₁₂PO₁₁⁻ + 3 H₂O", "free_energy_at_25_C_kJ_per_mol": {"ωB97M-V": 54.5, "PBE0-D3(BJ)": 57.7, "r²SCAN-D4": 52.6, "LC-ωPBE-D3(BJ)": 51.4, "ωB97M-V in C-PCM": 52.0}, "energy_without_thermal_terms_by_ωB97M-V_kJ_per_mol": -17.7, "centre": "Si2", "centre's_charge": 1.86, "centre's_neighbours": [{"atoms": "Si2–O12", "group": "OH(Si), which leaves", "length_ang": 1.973, "bond_order": 0.34, "charge": -0.84, "hydrogen_bonds_accepted": 0}, {"atoms": "Si2–O1", "group": "OH", "length_ang": 1.658, "bond_order": 0.71, "charge": -0.88, "hydrogen_bonds_accepted": 1, "angle_from_the_leaving_atom": 86}, {"atoms": "Si2–O3", "group": "OH", "length_ang": 1.645, "bond_order": 0.76, "charge": -0.93, "hydrogen_bonds_accepted": 0, "angle_from_the_leaving_atom": 85}, {"atoms": "Si2–O4", "group": "O(Si)", "length_ang": 1.665, "bond_order": 0.64, "charge": -1.01, "hydrogen_bonds_accepted": 0, "angle_from_the_leaving_atom": 83}, {"atoms": "Si2–O13", "group": "O(P)", "length_ang": 1.745, "bond_order": 0.56, "charge": -0.99, "hydrogen_bonds_accepted": 0, "angle_from_the_leaving_atom": 176}]}, {"point": "saddle 5", "what": "Between the two ends of its descents, Si2–O12 breaks.", "unstable_mode_per_cm": "93i", "that_mode_mostly_changes": ["Si2–O12"], "free_energy_at_25_C_kJ_per_mol": {"ωB97M-V": 51.9, "PBE0-D3(BJ)": 56.0, "r²SCAN-D4": 51.2, "LC-ωPBE-D3(BJ)": 50.9, "ωB97M-V in C-PCM": 48.9}, "energy_without_thermal_terms_by_ωB97M-V_kJ_per_mol": -14.6, "note": "By ωB97M-V, with the thermal terms, it lies under a neighbouring minimum, and so is no barrier from that side.", "centre": "Si2", "centre's_charge": 1.89, "centre's_neighbours": [{"atoms": "Si2–O12", "group": "OH(Si), which leaves", "length_ang": 2.28, "bond_order": 0.2, "charge": -0.86, "hydrogen_bonds_accepted": 0}, {"atoms": "Si2–O1", "group": "OH", "length_ang": 1.647, "bond_order": 0.73, "charge": -0.88, "hydrogen_bonds_accepted": 1, "angle_from_the_leaving_atom": 82}, {"atoms": "Si2–O3", "group": "OH", "length_ang": 1.631, "bond_order": 0.79, "charge": -0.92, "hydrogen_bonds_accepted": 0, "angle_from_the_leaving_atom": 81}, {"atoms": "Si2–O4", "group": "O(Si)", "length_ang": 1.642, "bond_order": 0.68, "charge": -1.01, "hydrogen_bonds_accepted": 0, "angle_from_the_leaving_atom": 79}, {"atoms": "Si2–O13", "group": "O(P)", "length_ang": 1.704, "bond_order": 0.6, "charge": -0.99, "hydrogen_bonds_accepted": 0, "angle_from_the_leaving_atom": 176}], "other_imaginary_modes_counted_as_real_per_cm": ["48i"]}, "the products' complex"], "barrier_at_25_C_kJ_per_mol": {"ωB97M-V": 66.5, "PBE0-D3(BJ)": 63.2, "r²SCAN-D4": 53.9, "LC-ωPBE-D3(BJ)": 59.3, "ωB97M-V in C-PCM": 73.6}}, "net_reaction": {"about": "That bond's reaction with the neutral reagent, between separate molecules in the continuum with no explicit water, each at 1 mol/L but for water, which is pure. Against eight measured equilibria, ωB97M-V's net reactions are 28 kJ/mol (109%) too favourable for the four in which HF replaces a borate's OH, and 6 (47%) off on average for the rest.", "smiles": "O=P(O)(O)O + O[Si]1(O)O[SiH2]O[SiH2]O[SiH2]O[SiH2]O1 >> O=P(O)(O)O[Si](O)(O)O[SiH2]O[SiH2]O[SiH2]O[SiH2]O", "free_energy_at_25_C_kJ_per_mol": {"ωB97M-V": 21.1, "PBE0-D3(BJ)": 12.2, "r²SCAN-D4": 14.8, "LC-ωPBE-D3(BJ)": 16.2, "ωB97M-V in C-PCM": 19.3}, "energy_without_thermal_terms_by_ωB97M-V_kJ_per_mol": -38.5}, "other_saddles_or_held_points": {"about": "These are the structures' own B3LYP-D4 energies, with no thermal terms, above the reactants' complex. None is on the paths above.", "list": [{"between": ["intermediate 3", "intermediate 1"], "is_a_saddle": true, "energy_kJ_per_mol": 67.2, "changing_bonds_ang": ["O–H 1.25", "O–H 1.18", "O–H 1.03", "O–H 1.56"]}]}, "starts_in_the_search": 9439, "series": ["Si(OH)₂ in a ring of O and SiH₂, in which what changes is the ring's size", "Si(OH)₂–O in the ring Si(OH)₂O(SiH₂O)₄ with each etchant"], "structures_ang": {"the separate cluster": ["O -0.365 1.023 1.931", "Si 0.872 1.494 0.974", "O 1.691 2.681 1.723", "O 1.939 0.295 0.734", "Si 2.271 -1.304 0.605", "O 0.891 -2.122 0.268", "Si -0.700 -2.386 0.527", "O -1.535 -1.003 0.171", "Si -2.364 -0.320 -1.086", "O -1.320 0.528 -2.017", "Si -0.085 1.610 -2.015", "O 0.297 1.988 -0.466", "H -1.011 0.399 1.554", "H 1.243 3.515 1.929", "H 3.207 -1.499 -0.515", "H 2.822 -1.783 1.888", "H -1.144 -3.466 -0.373", "H -0.935 -2.683 1.951", "H -3.366 0.586 -0.496", "H -2.961 -1.382 -1.917", "H -0.524 2.843 -2.692", "H 1.077 0.986 -2.677"], "the reactants' complex": ["O 1.439 -2.703 -1.597", "Si 1.194 -1.375 -0.699", "O 0.709 -0.079 -1.557", "O 0.101 -1.712 0.464", "Si -1.005 -1.322 1.588", "O -1.151 0.327 1.695", "Si -0.530 1.569 2.590", "O 1.013 1.869 2.110", "Si 2.588 1.704 2.584", "O 3.457 1.170 1.315", "Si 3.865 0.026 0.216", "O 2.622 -1.007 -0.015", "O -1.793 0.348 -1.981", "P -2.621 1.545 -1.548", "O -1.687 2.834 -1.474", "O -3.123 1.290 -0.038", "O -3.830 1.886 -2.349", "O -0.728 -3.831 -2.646", "O 0.834 2.524 -0.743", "O -2.749 -2.169 -1.938", "H 0.641 -3.153 -1.996", "H -0.277 0.072 -1.733", "H -0.566 -1.835 2.901", "H -2.321 -1.842 1.180", "H -1.350 2.754 2.297", "H -0.527 1.184 4.015", "H 3.107 3.030 2.963", "H 2.640 0.735 3.698", "H 5.005 -0.750 0.740", "H 4.192 0.715 -1.047", "H -0.744 2.698 -1.147", "H -2.424 0.947 0.560", "H -1.489 -3.252 -2.373", "H -0.914 -4.697 -2.252", "H 0.944 1.592 -1.043", "H 0.944 2.474 0.223", "H -2.425 -1.229 -1.936", "H -3.038 -2.335 -1.028"], "saddle 1": ["O 0.493 1.066 -2.904", "Si 0.861 0.869 -1.293", "O 1.441 -0.562 -0.762", "O 2.294 1.745 -1.276", "Si 2.942 2.958 -0.412", "O 3.126 2.537 1.167", "Si 2.436 2.267 2.621", "O 1.694 0.812 2.623", "Si 0.484 -0.278 2.699", "O -0.823 0.275 1.856", "Si -1.178 1.579 0.897", "O -0.011 1.773 -0.228", "O -0.446 -2.513 -0.658", "P -1.501 -1.692 -1.373", "O -2.931 -1.925 -0.728", "O -1.768 -2.252 -2.836", "O -1.152 -0.224 -1.436", "O -0.506 -0.802 -4.611", "O -0.998 -3.755 1.673", "O -2.879 -1.774 1.891", "H 1.155 1.604 -3.366", "H 0.822 -1.327 -0.668", "H 4.291 3.228 -0.947", "H 2.091 4.167 -0.474", "H 1.436 3.321 2.897", "H 3.510 2.242 3.631", "H 0.063 -0.457 4.103", "H 0.948 -1.542 2.107", "H -1.130 2.796 1.734", "H -2.527 1.379 0.349", "H -2.955 -1.842 0.279", "H -1.304 -1.718 -3.558", "H -0.158 -0.089 -4.018", "H -1.110 -0.356 -5.224", "H -1.380 -4.622 1.471", "H -2.255 -2.537 1.982", "H -2.309 -0.990 2.003", "H -0.767 -3.360 0.791"], "intermediate 1": ["O -0.133 0.253 -0.972", "Si -0.929 0.060 0.483", "O -2.595 -0.163 0.508", "O -0.102 0.247 1.921", "Si 0.802 1.405 2.624", "O 1.899 2.001 1.557", "Si 2.941 1.685 0.338", "O 2.998 0.083 0.016", "Si 3.190 -1.487 0.423", "O 1.940 -2.011 1.328", "Si 0.384 -2.535 1.449", "O -0.645 -1.684 0.518", "O -1.258 1.862 0.489", "P -1.213 3.107 -0.414", "O -2.698 3.436 -0.861", "O -0.435 2.667 -1.728", "O -0.623 4.323 0.198", "O -1.550 -3.072 -1.656", "O 0.713 -1.787 -2.549", "O -4.075 1.246 -1.281", "H -0.209 1.684 -1.648", "H -2.843 -1.098 0.558", "H 1.522 0.761 3.744", "H -0.007 2.539 3.111", "H 2.492 2.381 -0.880", "H 4.285 2.140 0.756", "H 4.421 -1.640 1.227", "H 3.261 -2.262 -0.835", "H 0.030 -2.495 2.883", "H 0.340 -3.933 0.958", "H -3.250 2.620 -1.091", "H -3.920 0.861 -2.157", "H -1.316 -2.628 -0.805", "H -0.034 -2.402 -2.354", "H -1.536 -4.020 -1.460", "H 1.513 -2.272 -2.297", "H 0.222 -0.535 -1.452", "H -3.582 0.663 -0.649"], "saddle 2": ["O 2.121 1.070 2.064", "Si 1.568 0.665 0.549", "O 1.678 1.682 -0.760", "O 2.951 -0.253 0.162", "Si 3.122 -1.691 -0.574", "O 2.253 -1.741 -1.974", "Si 0.773 -1.790 -2.665", "O 0.054 -0.329 -2.630", "Si -0.499 1.173 -2.900", "O -1.198 1.769 -1.529", "Si -0.833 2.647 -0.175", "O -0.035 1.712 0.933", "O 0.539 -0.682 0.483", "P -0.611 -1.260 1.403", "O -1.660 -1.896 0.420", "O -1.230 -0.013 2.086", "O -0.100 -2.308 2.329", "O -3.895 0.651 1.748", "O 2.247 -1.373 3.601", "O -3.218 -0.194 -0.773", "H 1.560 1.690 2.552", "H 2.427 1.499 -1.346", "H 2.685 -2.810 0.291", "H 4.543 -1.850 -0.946", "H 0.968 -2.184 -4.076", "H -0.084 -2.756 -1.951", "H -1.583 1.094 -3.900", "H 0.585 2.064 -3.354", "H -0.059 3.848 -0.524", "H -2.130 2.997 0.437", "H -2.236 -1.236 -0.100", "H -0.708 0.971 1.576", "H -2.983 0.378 2.000", "H -4.481 0.045 2.227", "H 1.441 -1.778 3.212", "H 2.305 -0.508 3.149", "H -2.657 0.534 -1.103", "H -3.620 0.162 0.058"], "the products' complex": ["O 2.709 -1.261 2.251", "Si 1.842 -0.124 1.492", "O 1.643 1.171 2.461", "O 2.627 0.305 0.143", "Si 3.176 -0.038 -1.355", "O 2.204 -1.140 -2.076", "Si 0.745 -1.772 -2.445", "O -0.373 -0.561 -2.550", "Si -0.422 1.061 -2.850", "O 0.035 1.861 -1.507", "Si -0.126 3.090 -0.431", "O -0.290 2.513 1.095", "O 0.368 -0.707 1.028", "P -1.079 -0.859 1.713", "O -1.767 -2.003 0.870", "O -1.809 0.455 1.528", "O -0.917 -1.341 3.123", "O -3.536 1.115 -0.432", "O -2.881 -1.346 -1.388", "O 1.258 -2.583 4.052", "H 2.254 -1.782 2.972", "H 1.016 1.841 2.096", "H 4.527 -0.622 -1.263", "H 3.164 1.211 -2.141", "H 0.857 -2.434 -3.759", "H 0.301 -2.703 -1.394", "H -1.814 1.396 -3.202", "H 0.528 1.371 -3.937", "H 1.109 3.899 -0.436", "H -1.307 3.890 -0.826", "H -2.186 -1.738 -0.018", "H -0.944 1.762 1.269", "H -2.949 0.900 0.337", "H -4.422 1.222 -0.056", "H -2.107 -1.150 -1.948", "H -3.242 -0.455 -1.150", "H 1.406 -2.285 4.962", "H 0.400 -2.161 3.772"], "saddle 3": ["O -2.493 -0.720 0.734", "Si -0.899 -0.288 0.572", "O -0.169 -0.241 -0.978", "O 0.033 0.151 1.892", "Si 0.513 1.556 2.566", "O 1.473 2.409 1.536", "Si 2.446 2.198 0.237", "O 3.052 0.682 0.241", "Si 3.200 -0.895 -0.155", "O 2.316 -1.837 0.834", "Si 0.961 -2.561 1.418", "O -0.400 -1.962 0.758", "O -1.277 1.462 0.318", "P -2.492 2.354 -0.076", "O -2.329 3.691 0.816", "O -3.783 1.655 0.263", "O -2.332 2.844 -1.503", "O -1.665 -3.725 -0.877", "O 0.265 -2.458 -2.392", "O -0.550 1.473 -2.642", "H -3.122 0.030 0.623", "H -0.358 0.652 -1.845", "H 1.319 1.194 3.752", "H -0.614 2.422 2.964", "H 1.681 2.429 -1.003", "H 3.569 3.148 0.361", "H 4.618 -1.264 0.031", "H 2.776 -1.087 -1.557", "H 0.988 -2.425 2.890", "H 1.027 -3.993 1.048", "H -2.401 3.525 1.771", "H -1.299 2.080 -2.240", "H -1.327 -3.093 -0.194", "H -2.557 -3.412 -1.091", "H -0.419 -3.041 -1.982", "H 1.110 -2.901 -2.224", "H 0.061 -1.102 -1.431", "H -0.920 1.049 -3.434"], "intermediate 2": ["O 0.411 2.522 -0.197", "Si 0.937 0.752 -0.748", "O 2.449 1.466 -0.859", "O 1.502 -0.753 -1.356", "Si 1.896 -2.248 -0.897", "O 0.591 -3.258 -0.945", "Si -0.680 -3.879 -0.141", "O -1.795 -2.686 0.141", "Si -2.968 -1.914 -0.742", "O -2.309 -0.768 -1.684", "Si -1.295 -0.007 -2.717", "O -0.248 0.928 -1.890", "O 0.477 0.126 0.728", "P -0.591 0.212 1.903", "O -0.735 -1.324 2.355", "O 0.013 0.939 3.068", "O -1.913 0.683 1.367", "O 1.249 3.203 2.204", "O 3.784 2.511 1.351", "O -2.223 2.812 -0.152", "H -0.574 2.706 -0.231", "H 3.108 0.848 -1.210", "H 2.439 -2.275 0.482", "H 2.873 -2.797 -1.860", "H -0.264 -4.379 1.183", "H -1.297 -4.921 -0.983", "H -3.907 -1.302 0.209", "H -3.618 -2.927 -1.600", "H -0.590 -1.020 -3.530", "H -2.102 0.892 -3.566", "H -1.226 -1.850 1.686", "H -2.507 3.565 0.387", "H 0.851 2.403 2.634", "H 2.201 2.984 2.075", "H -2.222 2.027 0.466", "H 3.356 2.119 0.555", "H 4.189 1.762 1.812", "H 0.740 2.846 0.702"], "saddle 4": ["O 0.046 -0.329 -1.052", "Si -0.903 -0.271 0.336", "O -2.511 -0.674 0.258", "O -0.167 0.131 1.794", "Si 0.408 1.505 2.447", "O 1.395 2.305 1.377", "Si 2.853 2.060 0.646", "O 2.914 0.569 -0.004", "Si 3.124 -1.054 0.014", "O 2.176 -1.767 1.132", "Si 0.768 -2.513 1.546", "O -0.503 -1.990 0.664", "O -1.280 1.485 0.093", "P -1.090 2.600 -0.983", "O -0.478 3.847 -0.149", "O -2.419 3.080 -1.505", "O -0.075 2.138 -2.009", "O -1.401 -3.579 -1.136", "O -0.109 -2.291 -2.707", "O -4.295 1.277 -0.697", "H 0.120 0.544 -1.526", "H -3.111 0.053 -0.022", "H 1.222 1.116 3.618", "H -0.655 2.452 2.828", "H 2.966 3.058 -0.431", "H 3.923 2.201 1.657", "H 4.526 -1.327 0.395", "H 2.828 -1.569 -1.336", "H 0.586 -2.329 2.999", "H 0.915 -3.957 1.242", "H 0.291 3.569 0.389", "H -4.812 1.683 0.015", "H -1.112 -3.020 -0.326", "H -0.787 -3.032 -1.995", "H -1.054 -4.478 -1.005", "H -0.634 -2.004 -3.473", "H 0.000 -1.472 -2.102", "H -3.664 1.985 -0.991"], "intermediate 3": ["O 0.013 -0.325 -1.000", "Si -0.921 -0.112 0.354", "O -2.506 -0.551 0.335", "O -0.122 0.115 1.797", "Si 0.576 1.413 2.500", "O 1.550 2.203 1.415", "Si 2.984 1.936 0.644", "O 2.973 0.466 -0.059", "Si 3.090 -1.164 -0.064", "O 2.131 -1.818 1.088", "Si 0.767 -2.543 1.609", "O -0.560 -2.013 0.736", "O -1.211 1.596 0.141", "P -0.937 2.700 -0.945", "O -0.260 3.895 -0.094", "O -2.237 3.244 -1.467", "O 0.054 2.160 -1.949", "O -1.579 -3.664 -0.917", "O -0.219 -2.332 -2.807", "O -4.160 1.457 -0.614", "H 0.161 0.527 -1.490", "H -3.114 0.163 0.023", "H 1.412 0.904 3.604", "H -0.421 2.391 2.969", "H 3.109 2.967 -0.400", "H 4.077 2.000 1.637", "H 4.481 -1.529 0.276", "H 2.712 -1.656 -1.400", "H 0.591 -2.272 3.041", "H 0.842 -3.992 1.334", "H 0.490 3.571 0.445", "H -3.526 2.132 -0.969", "H -1.014 -2.685 0.099", "H -1.184 -3.267 -1.740", "H -2.538 -3.552 -1.003", "H -0.705 -1.976 -3.565", "H -0.112 -1.568 -2.184", "H -4.687 1.178 -1.378"], "saddle 5": ["O 0.057 -0.299 -0.927", "Si -0.945 0.010 0.343", "O -2.450 -0.617 0.307", "O -0.229 0.166 1.812", "Si 0.533 1.389 2.592", "O 1.583 2.141 1.580", "Si 2.941 2.019 0.673", "O 2.983 0.584 -0.104", "Si 3.115 -1.046 -0.082", "O 2.216 -1.680 1.126", "Si 0.928 -2.531 1.672", "O -0.445 -2.160 0.832", "O -1.278 1.659 0.073", "P -1.068 2.669 -1.129", "O -0.631 4.035 -0.393", "O -2.390 2.959 -1.776", "O 0.058 2.155 -1.990", "O -1.348 -3.864 -0.943", "O -0.246 -2.250 -2.804", "O -4.192 1.062 -0.955", "H 0.234 0.529 -1.448", "H -3.122 -0.010 -0.104", "H 1.270 0.783 3.718", "H -0.435 2.401 3.054", "H 2.906 3.093 -0.336", "H 4.120 2.132 1.560", "H 4.526 -1.387 0.200", "H 2.693 -1.570 -1.393", "H 0.755 -2.210 3.098", "H 1.186 -3.975 1.473", "H 0.227 3.975 0.059", "H -4.819 1.484 -0.348", "H -0.813 -2.832 0.178", "H -1.038 -3.355 -1.737", "H -2.316 -3.847 -0.986", "H -0.833 -1.888 -3.484", "H -0.132 -1.520 -2.146", "H -3.601 1.796 -1.264"]}, "run_times": ["search by a learned potential (OrbMol-v2) plus a model of solvation (38 atoms): 869 s on 32 vCPUs (AMD EPYC).", "convergence of saddles, with the descents to their ends, by B3LYP-D4 in C-PCM water, in PySCF, 6 runs (38 atoms): 1,435 to 2,773 s each on 32 vCPUs (AMD EPYC, Intel Xeon).", "relaxation of the lowest candidates by B3LYP-D4 in C-PCM water, in PySCF, 6 runs (38 atoms): 127 to 2,412 s each on 32 vCPUs (AMD EPYC, Intel Xeon).", "vibrations by B3LYP-D4 in C-PCM water, in PySCF, 21 runs (30 to 38 atoms): 1,121 to 3,161 s each on 32 vCPUs (AMD EPYC, Intel Xeon).", "def2-TZVPD single points in PySCF, in four functionals in SMD water, and in ωB97M-V also in C-PCM and a vacuum, 11 runs (38 atoms): 934 to 1,531 s each on 16 vCPUs (AMD EPYC, Intel Xeon).", "search by a learned potential (OrbMol-v2) plus a model of solvation, 3 runs (16 to 30 atoms): 424 to 618 s each on 16 vCPUs (AMD EPYC, Intel Xeon).", "relaxation of the lowest candidates by B3LYP-D4 in C-PCM water, in PySCF (22 atoms): 421 s on 8 vCPUs (AMD EPYC).", "vibrations by B3LYP-D4 in C-PCM water, in PySCF, 2 runs (16 to 22 atoms): 207 to 723 s each on 16 vCPUs (AMD EPYC).", "relaxation of the lowest candidates by B3LYP-D4 in C-PCM water, in PySCF, 2 runs (8 to 16 atoms): 66 to 199 s each on 4 vCPUs (AMD EPYC).", "search by a learned potential (OrbMol-v2) plus a model of solvation (8 atoms): 161 s on 4 vCPUs (AMD EPYC).", "vibrations by B3LYP-D4 in C-PCM water, in PySCF (8 atoms): 79 s on 4 vCPUs (AMD EPYC).", "relaxation of the lowest candidates by B3LYP-D4 in C-PCM water, in PySCF (30 atoms): 810 s on 16 vCPUs (AMD EPYC).", "def2-TZVPD single points in PySCF, in four functionals in SMD water, and in ωB97M-V also in C-PCM and a vacuum, 3 runs (8 to 22 atoms): 177 to 1,274 s each on 4 vCPUs (AMD EPYC).", "def2-TZVPD single points in PySCF, in four functionals in SMD water, and in ωB97M-V also in C-PCM and a vacuum (30 atoms): 989 s on 8 vCPUs (AMD EPYC)."]}